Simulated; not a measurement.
{"material": "amorphous Ti₀.₆Ca₀.₄O₁.₆ on 4H-SiC", "family": "amorphous insulators on GaN and silicon carbide", "design": {"channel": "4H-SiC", "host": "Ti", "guest": "Ca", "share": 0.4, "nitrogen": 0}, "what": "one cell of amorphous Ti₀.₆Ca₀.₄O₁.₆", "formula": "Ca16Ti24O64", "method": "Quenched from the melt with the learned potential PET-MAD, which also gave the vibrations, and relaxed with its cell in r²SCAN (our DFT code). The gap with vibrations is from one snapshot, so its difference from the gap at rest is noisy. A gap is at Γ. It passes over one filled level for every 20 anions, and up to as many empty ones that are spread over fewer than ten atoms. The optical permittivity is from r²SCAN in VASP.", "check_against_measurements": {"summary": "Barriers for holes were compared with 18 photoemission values from three groups, mostly of simple oxides on GaN. A change of insulator within one group's values was 0.63 eV off, against 1.03 eV for predicting no change, but among the metal oxides alone it was hardly better than predicting no change. Barriers for electrons failed the same check (1.6 eV off, no better than no change), and oxynitrides, the interface's own dipole and the other properties are unchecked.", "properties": {"barrier for holes": {"bar": "missed, with an error in a change of 0.63 eV, where 0.5 was allowed and predicting no change gives 1.03", "least_change_taken_as_resolved": "0.65 eV"}}, "failed": {"barrier for electrons": "an error in a change of 1.63 eV, against a bar of 0.50 and 1.60 for predicting no change"}}, "known_limit": "Against 12 measured cases on GaN and SiC, ten of this method's conduction edges were within about 0.8 eV, as often high as low. MgO's was about 3 eV too low, and that of an oxide of Al and Ti 1.5 eV too high. So a change in the barrier for electrons between insulators was no better than predicting none.", "caveats": ["By our own rule, a cell is partly crystallised if its cations' strongest Bragg peak is over half a perfect crystal's. Glassy ones have 0.15 to 0.4 of it, and some lie between.", "The hybrid's gaps of these glasses can miss those of real films by about 2 eV either way. Silica's is 9.9 eV against a measured 8.9 (Afanas'ev and Stesmans, 2000), and MgO's barriers on GaN are 2.3 eV for holes and 0.1 for electrons, against a measured 1.2 and 2.8 (Supardan and colleagues, 2019)."], "quench_ps": 14.1, "partly_crystallised": false, "density_g_cm3": 3.072, "optical_permittivity_zz": 3.602, "gap_ev": {"r2scan": 3.58, "hse06": 4.795, "dielectric_dependent_pbe0": 5.834, "dielectric_dependent_pbe0_with_vibrations": 5.653}, "cations": {"Ca": {"anions_around": 6.0, "median_bond_angstrom": 2.377}, "Ti": {"anions_around": 5.083, "median_bond_angstrom": 1.903}}, "largest_force_left_ev_angstrom": 0.044, "structure_from_learned_potential": {"lattice_angstrom": [[11.489, 0.0, 0.0], [0.0, 11.489, 0.0], [0.0, 0.0, 11.489]], "sites_fractional": [["O", 0.9403, 0.0431, 0.4538], ["Ca", 0.1167, 0.7147, 0.3513], ["Ti", 0.9564, 0.1542, 0.3329], ["Ca", 0.0881, 0.9638, 0.1431], ["O", 0.6206, 0.0925, 0.1579], ["O", 0.5206, 0.0591, 0.6536], ["O", 0.1935, 0.7918, 0.1663], ["Ca", 0.2703, 0.7471, 0.6673], ["Ca", 0.1416, 0.6872, 0.0005], ["Ti", 0.4838, 0.3989, 0.6203], ["O", 0.1892, 0.3504, 0.2012], ["O", 0.0459, 0.5176, 0.0266], ["Ca", 0.7389, 0.3141, 0.4947], ["Ti", 0.8857, 0.876, 0.4251], ["O", 0.7067, 0.5746, 0.4208], ["O", 0.7352, 0.1177, 0.556], ["O", 0.0333, 0.8923, 0.3455], ["O", 0.3447, 0.9247, 0.7563], ["Ti", 0.3962, 0.8106, 0.8846], ["O", 0.9075, 0.3045, 0.3633], ["Ti", 0.4261, 0.0582, 0.7839], ["Ca", 0.7637, 0.9464, 0.1543], ["O", 0.3284, 0.3519, 0.596], ["O", 0.4794, 0.0364, 0.3893], ["O", 0.7348, 0.6941, 0.6569], ["Ti", 0.4883, 0.3297, 0.9301], ["O", 0.4673, 0.9816, 0.9429], ["Ti", 0.981, 0.5145, 0.8846], ["O", 0.4412, 0.5228, 0.4909], ["Ca", 0.592, 0.504, 0.2615], ["O", 0.6426, 0.2658, 0.029], ["O", 0.2776, 0.589, 0.1362], ["Ti", 0.105, 0.972, 0.4974], ["O", 0.4882, 0.7283, 0.797], ["O", 0.2892, 0.0918, 0.2204], ["O", 0.6604, 0.3037, 0.2907], ["O", 0.3361, 0.8133, 0.3553], ["Ca", 0.1466, 0.0234, 0.8084], ["O", 0.8199, 0.4689, 0.8916], ["O", 0.0505, 0.3992, 0.8048], ["O", 0.4602, 0.6534, 0.2721], ["Ti", 0.0027, 0.3358, 0.5038], ["Ti", 0.6612, 0.1668, 0.6957], ["O", 0.935, 0.2385, 0.6071], ["Ti", 0.7313, 0.421, 0.0185], ["O", 0.7267, 0.5266, 0.1238], ["Ca", 0.8941, 0.2789, 0.8006], ["O", 0.9477, 0.9301, 0.7812], ["O", 0.5958, 0.5164, 0.6526], ["Ca", 0.3704, 0.1621, 0.5403], ["O", 0.5558, 0.1722, 0.8461], ["O", 0.2586, 0.549, 0.6872], ["Ti", 0.6367, 0.6358, 0.5579], ["O", 0.3331, 0.2565, 0.3727], ["O", 0.4175, 0.7471, 0.0345], ["O", 0.4581, 0.3658, 0.779], ["O", 0.0058, 0.6575, 0.8321], ["O", 0.9697, 0.566, 0.3054], ["O", 0.0606, 0.0521, 0.6294], ["Ca", 0.9302, 0.761, 0.6828], ["O", 0.7982, 0.0981, 0.7638], ["O", 0.2602, 0.6458, 0.4707], ["O", 0.9231, 0.7204, 0.4749], ["O", 0.5478, 0.2784, 0.5523], ["O", 0.3381, 0.3858, 0.9699], ["Ti", 0.3086, 0.4361, 0.1231], ["Ti", 0.4144, 0.6755, 0.4197], ["Ti", 0.2056, 0.222, 0.2986], ["Ti", 0.5925, 0.1001, 0.9945], ["O", 0.2467, 0.0215, 0.4452], ["O", 0.1184, 0.8352, 0.5666], ["Ca", 0.6236, 0.9524, 0.5043], ["Ti", 0.873, 0.5783, 0.4234], ["O", 0.0621, 0.1428, 0.2213], ["Ca", 0.6332, 0.601, 0.8235], ["O", 0.4407, 0.4016, 0.189], ["Ca", 0.2481, 0.3674, 0.7871], ["O", 0.1217, 0.4398, 0.5085], ["O", 0.8386, 0.3181, 0.1017], ["O", 0.9266, 0.925, 0.0398], ["Ca", 0.993, 0.415, 0.1823], ["Ti", 0.8893, 0.0081, 0.9058], ["O", 0.5796, 0.4574, 0.9503], ["Ti", 0.3537, 0.0374, 0.0687], ["O", 0.7152, 0.306, 0.706], ["O", 0.8307, 0.1098, 0.2404], ["O", 0.4065, 0.9189, 0.173], ["O", 0.3071, 0.1549, 0.7598], ["O", 0.4309, 0.1784, 0.0425], ["O", 0.7585, 0.8778, 0.344], ["Ti", 0.3568, 0.9708, 0.3266], ["O", 0.8895, 0.4599, 0.5253], ["O", 0.2523, 0.7546, 0.8614], ["O", 0.225, 0.0044, 0.996], ["Ti", 0.7322, 0.2231, 0.1792], ["Ti", 0.3496, 0.7468, 0.1729], ["Ca", 0.4796, 0.215, 0.2509], ["O", 0.9881, 0.1258, 0.9026], ["O", 0.8313, 0.9104, 0.5776], ["O", 0.098, 0.219, 0.4245], ["Ti", 0.2648, 0.4965, 0.5455], ["O", 0.5274, 0.7516, 0.5102], ["O", 0.7235, 0.0191, 0.9668], ["Ti", 0.8902, 0.0558, 0.6297]]}, "structure_after_r2scan": {"lattice_angstrom": [[11.391, -0.113, 0.137], [-0.113, 11.655, 0.168], [0.137, 0.168, 11.464]], "sites_fractional": [["O", 0.9388, 0.0478, 0.4425], ["Ca", 0.1185, 0.7204, 0.3661], ["Ti", 0.9554, 0.1609, 0.3236], ["Ca", 0.0891, 0.9599, 0.1557], ["O", 0.6176, 0.0978, 0.1531], ["O", 0.5165, 0.0553, 0.6507], ["O", 0.1938, 0.7864, 0.1754], ["Ca", 0.2132, 0.7139, 0.6994], ["Ca", 0.1456, 0.6859, 0.0135], ["Ti", 0.4817, 0.3968, 0.6234], ["O", 0.1886, 0.3567, 0.1981], ["O", 0.0415, 0.5244, 0.0126], ["Ca", 0.7369, 0.3208, 0.4816], ["Ti", 0.8833, 0.8785, 0.4293], ["O", 0.7042, 0.571, 0.4164], ["O", 0.7313, 0.1271, 0.542], ["O", 0.0395, 0.8954, 0.3553], ["O", 0.34, 0.9177, 0.7748], ["Ti", 0.4109, 0.8057, 0.8897], ["O", 0.9113, 0.3127, 0.3517], ["Ti", 0.4235, 0.0517, 0.7845], ["Ca", 0.7489, 0.9501, 0.1649], ["O", 0.3275, 0.3464, 0.5944], ["O", 0.4801, 0.039, 0.3891], ["O", 0.7396, 0.6862, 0.6467], ["Ti", 0.4888, 0.3269, 0.9323], ["O", 0.4677, 0.9843, 0.9484], ["Ti", 0.9902, 0.514, 0.8664], ["O", 0.4385, 0.5261, 0.4943], ["Ca", 0.587, 0.5107, 0.2571], ["O", 0.6485, 0.2658, 0.0173], ["O", 0.2836, 0.5916, 0.1293], ["Ti", 0.1003, 0.9727, 0.5017], ["O", 0.5234, 0.7434, 0.8124], ["O", 0.2924, 0.0956, 0.2229], ["O", 0.6597, 0.3078, 0.2811], ["O", 0.334, 0.817, 0.3649], ["Ca", 0.141, 0.0173, 0.8103], ["O", 0.824, 0.4833, 0.8813], ["O", 0.0499, 0.3869, 0.8072], ["O", 0.4526, 0.6555, 0.2814], ["Ti", 0.0042, 0.3415, 0.4913], ["Ti", 0.6576, 0.1706, 0.6902], ["O", 0.934, 0.2433, 0.5989], ["Ti", 0.7338, 0.4264, 0.0104], ["O", 0.7236, 0.5293, 0.1143], ["Ca", 0.8946, 0.2673, 0.8028], ["O", 0.9624, 0.8958, 0.8272], ["O", 0.5893, 0.517, 0.6567], ["Ca", 0.3725, 0.163, 0.5391], ["O", 0.5589, 0.1658, 0.8392], ["O", 0.2555, 0.5273, 0.6956], ["Ti", 0.6349, 0.6319, 0.5543], ["O", 0.3341, 0.2586, 0.3691], ["O", 0.4372, 0.7575, 0.047], ["O", 0.4562, 0.3545, 0.7792], ["O", 0.0343, 0.6459, 0.7905], ["O", 0.9687, 0.5755, 0.3004], ["O", 0.0441, 0.0485, 0.6327], ["Ca", 0.9238, 0.7718, 0.685], ["O", 0.7962, 0.0915, 0.7487], ["O", 0.2566, 0.6501, 0.4921], ["O", 0.9213, 0.7235, 0.4739], ["O", 0.5505, 0.2793, 0.5579], ["O", 0.3375, 0.3845, 0.9685], ["Ti", 0.3112, 0.4412, 0.1174], ["Ti", 0.4093, 0.6835, 0.4312], ["Ti", 0.2068, 0.2267, 0.2938], ["Ti", 0.5947, 0.0984, 0.9888], ["O", 0.2457, 0.0244, 0.4526], ["O", 0.1082, 0.8384, 0.577], ["Ca", 0.6195, 0.952, 0.5077], ["Ti", 0.8714, 0.5836, 0.421], ["O", 0.0664, 0.1435, 0.2168], ["Ca", 0.6473, 0.6009, 0.8193], ["O", 0.4441, 0.4035, 0.1803], ["Ca", 0.247, 0.3479, 0.7902], ["O", 0.1252, 0.4437, 0.4955], ["O", 0.8419, 0.3261, 0.0917], ["O", 0.9201, 0.9312, 0.0678], ["Ca", 0.9917, 0.4266, 0.1773], ["Ti", 0.8918, 0.9931, 0.9218], ["O", 0.5817, 0.4549, 0.9425], ["Ti", 0.3524, 0.0388, 0.0697], ["O", 0.7204, 0.3041, 0.7045], ["O", 0.8268, 0.1183, 0.2369], ["O", 0.3997, 0.9227, 0.1778], ["O", 0.3043, 0.1451, 0.7561], ["O", 0.4323, 0.1814, 0.0368], ["O", 0.7544, 0.8806, 0.3512], ["Ti", 0.3548, 0.9741, 0.3319], ["O", 0.8899, 0.4607, 0.5168], ["O", 0.277, 0.7232, 0.8781], ["O", 0.2223, 0.0036, 0.0014], ["Ti", 0.7319, 0.2283, 0.1702], ["Ti", 0.3539, 0.7489, 0.1785], ["Ca", 0.4787, 0.2172, 0.244], ["O", 0.9856, 0.1159, 0.8992], ["O", 0.8304, 0.9168, 0.5786], ["O", 0.0965, 0.2237, 0.4183], ["Ti", 0.267, 0.4932, 0.5493], ["O", 0.5332, 0.7512, 0.5102], ["O", 0.7226, 0.0132, 0.9664], ["Ti", 0.8796, 0.0768, 0.6089]]}, "run_times": ["r²SCAN and HSE06 on the channel's crystal in our DFT code (8 atoms): 8 s on 16 vCPUs (Intel Xeon).", "melt, quench and vibrations of the glass with PET-MAD, 6 runs (104 atoms): 1,650 to 1,858 s each on 4 vCPUs (AMD EPYC).", "r²SCAN relaxation of the glass in our DFT code, 6 runs (104 atoms): 216 to 1,390 s each on 16 vCPUs (AMD EPYC, Intel Xeon).", "levels of the glass in our DFT code, once with HSE06 and twice with dielectric-dependent PBE0, 6 runs (104 atoms): 281 to 527 s each on 16 vCPUs (AMD EPYC, Intel Xeon).", "melt and quench of the insulator on the channel with PET-MAD, 10 runs (279 atoms): 1,044 to 2,653 s each on 16 vCPUs (AMD EPYC, Intel Xeon).", "r²SCAN relaxation of the stack in our DFT code, 10 runs (375 atoms): 287 to 959 s each on 16 vCPUs (Intel Xeon)."]}